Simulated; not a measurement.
{"formula": "Y2CrO5", "space_group": "Pnma", "property": "magnetic ground state among collinear orders", "method": {"name": "r²SCAN+U (U = 1 eV on Cr)", "program": "dft", "known_error": "On oxides and halides with a U in our tests, it told rightly whether a magnet has a net moment or is an antiferromagnet in 158 of 184, missed measured ordered moments by 0.3 μB on average, and gave an order to 10 of 11 that really have none. Its competing phases and elements may have used any of our builds. Put on one zero, their energies agreed within 0.13 meV per atom in nine of ten, but about one magnetic run in fifty ended in another state."}, "notes": ["The moments are spins alone, and a site's is that within a sphere whose radius is about 0.4 of its atom's shortest bond.", "A label such as O3 counts that element's sites, in the structure's order.", "In our tests on oxides, the gap in r²SCAN with a U missed measured ones by 0.5 eV on average, and was about as often too wide as too narrow."], "caution": "Some of these results are doubtful; see the notes after them.", "values": {"magnetic_order": "antiferromagnetic", "kind_of_order_is_decided_in_this_method": true, "net_moment_μB_per_formula_unit": 0.0, "site_moments_μB": {"Cr": [1.57, -1.57], "O3": [0.04, -0.04]}, "list_of_orders": [{"order": "the ground state's order (spins opposed in none of the Cr–Cr pairs at 3.79 Å, all at 4.89 Å and all at 5.78 Å)", "energy_meV_per_magnetic_atom": -0.9}, {"order": "spins opposed in none of the Cr–Cr pairs at 3.79 Å, none at 4.89 Å and all at 5.78 Å", "energy_meV_per_magnetic_atom": -0.4}, {"order": "spins opposed in none of the Cr–Cr pairs at 3.79 Å, none at 4.89 Å and half at 5.78 Å", "energy_meV_per_magnetic_atom": -0.2}, {"order": "spins opposed in none of the Cr–Cr pairs at 3.79 Å, half at 4.89 Å and half at 5.78 Å", "energy_meV_per_magnetic_atom": -0.1}, {"order": "parallel spins", "energy_meV_per_magnetic_atom": 0}, {"order": "spins opposed in all of the Cr–Cr pairs at 3.79 Å, half at 4.89 Å and half at 5.78 Å", "energy_meV_per_magnetic_atom": 10.0}]}, "structure": {"cell": {"a": 10.159, "b": 3.786, "c": 10.9}, "sites": [["Y", "4c", 0.1092, 0.25, 0.2216], ["Y", "4c", 0.1397, 0.25, 0.552], ["Cr", "4c", 0.1776, 0.25, 0.8761], ["O", "4c", 0.0112, 0.25, 0.8438], ["O", "4c", 0.2276, 0.25, 0.0362], ["O", "4c", 0.2755, 0.25, 0.3783], ["O", "4c", 0.2655, 0.25, 0.7309], ["O", "4c", 0.492, 0.25, 0.1044]], "relaxed_in": "r²SCAN+U (U = 1 eV on Cr)", "starting_structure": "a guess, made by putting other elements into a known structure and scaling its cell"}, "ground_state": {"method": "r²SCAN+U", "program": "dft", "energy_above_hull_meV_per_atom": 17}, "notes_on_the_results": {"notes": ["By their coarse meshes of k-points, the list's energies can be several meV off.", "The crystal's relaxation moved far from the starting structure.", "Spins are parallel out to 3.79 Å, and opposed in all of the Cr–Cr pairs at 4.89 Å and in all at 5.78 Å. The spins form alternating (001) layers, 2.7 Å apart. The pairs that O bridges at over 140° are Cr–O–Cr at 3.79 Å (152°), all parallel.", "This is the lowest state found from 11 collinear starts. The list's distances and energies, per Cr, are from rougher runs with fewer k-points, on the structure relaxed from parallel spins. With the full k-points, and relaxed only where that promised a gain, this state lies 0.9 meV per Cr below parallel spins. Relaxing this order promised next to no gain, so its structure is the one to which the parallel start relaxed. The list leaves out further states, from −0.1 up.", "The electrons with a U may settle in several states, and this is the lowest that a search found in this cell."]}}